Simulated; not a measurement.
{"formula": "LaBi2RuO8", "space_group": "Cmmm", "property": "Bader charges", "method": {"name": "r²SCAN, with Bader's analysis of the density", "program": "our DFT code", "known_error": "In our tests on over 100 crystals, our DFT code's and VASP's mean charges of an element differed by 0.01 e in the median, and by about 0.3 e at most, in perchlorates, where our DFT code's match a calculation with all the electrons."}, "notes": ["Sites are numbered by element in the order of the structure's list, and are given only where an element's atoms differ by 0.05 e or more.", "A Bader charge is not an oxidation state: in a salt it's usually smaller, and in an alloy it also counts how the atoms share the space.", "Our own script averages the atoms' charges, and gives any maximum of the density on a bond between two like atoms of a non-metal or metalloid to those atoms.", "Electrons between the atoms, as in an electride, count as an atom's unless the density has a maximum there.", "The values leave out spin–orbit coupling."], "structure": {"cell": {"a": 7.176, "b": 7.493, "c": 6.843}, "sites": [["La", "2a", 0, 0, 0], ["Bi", "4l", 0, 0.5, 0.2529], ["Ru", "2d", 0, 0, 0.5], ["O", "4i", 0, 0.3238, 0], ["O", "4j", 0, 0.2388, 0.5], ["O", "8o", 0.1857, 0, 0.2883]], "relaxed_in": "r²SCAN", "starting_structure": "a calculated one from the Alexandria database"}, "values": {"mean_charges_e": {"La": 2.21, "Bi": 2.04, "Ru": 2.29, "O": -1.07}, "charges_of_unlike_sites_e": {"O1": -1.25, "O2": -0.86, "O3": -1.09}, "mean_basin_volumes_Å3": {"La": 19.0, "Bi": 17.7, "Ru": 9.4, "O": 15.0}}, "ground_state": {"method": "r²SCAN", "program": "our DFT code", "energy_above_hull_meV_per_atom": 142, "magnetic_order": "none"}, "run_times": {"this_property": ["Our DFT code, r²SCAN single point with Bader charges (12 atoms, 490 k-points): 33 s on 4 vCPUs (AMD EPYC)."]}}